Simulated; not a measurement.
{"formula": "Co2V2O7", "space_group": "P2_1/c", "property": "effective masses", "method": {"name": "r²SCAN+U without spin–orbit coupling or phonons, as the bare bands' conductivity masses, averaged over each edge's carriers at 300 K", "program": "The DFT code and BoltzTraP2 26.3.1"}, "notes": ["A carrier's mass is the harmonic mean over directions.", "The distance to the next band is the least at one k-point, among the states within 0.1 eV of the edge.", "The moments are held in their order, which a real crystal may have lost at 300 K. Another order, even of nearly the same energy, can halve or double a heavy mass.", "Values are capped at 50 mₑ. A heavier mass is only rough, and the interpolation's noise can make it far too light.", "These masses can depend strongly on the U, and with the same U two codes differed by a quarter in one of our tests. Real carriers in such a crystal may hop as small polarons, which are left out.", "Coordinates of k are in the reciprocal axes of the conventional cell.", "The remaining notes are on the crystal's structure and ground state.", "In our tests on oxides, the gap in r²SCAN with a U missed measured ones by 0.5 eV on average, and was about as often too wide as too narrow.", "r²SCAN+U can choose the wrong magnetic order, or give one to a crystal that really has none."], "caution": "Some of these results are doubtful; see the notes after them.", "values": {"electron_mass_mₑ": 19, "electron_masses_by_direction_mₑ": {"at 3° from c": 10, "along b": 22, "at 3° from the normal to the bc plane": "over 50"}, "electron_density_of_states_mass_mₑ": 16, "effective_density_of_conduction_states_at_300_K_per_cm3": 1.7e+21, "conduction_bottom_at": "zone-boundary point k = (0, 0, 0.5)", "distance_to_the_next_conduction_band_of_its_spin_eV": 0.0, "hole_mass_mₑ": 8.9, "hole_masses_by_direction_mₑ": {"along a": 3.5, "along b": 24, "normal to the ab plane": "over 50"}, "hole_density_of_states_mass_mₑ": 12, "effective_density_of_valence_states_at_300_K_per_cm3": 1.1e+21, "valence_top_at": "zone-boundary point k = (0, 0, 0.5)", "distance_to_the_next_valence_band_of_its_spin_eV": 0.0}, "structure": {"cell": {"a": 6.61, "b": 8.365, "c": 9.477, "beta": 100.61}, "sites": [["Co", "4e", 0.1462, 0.1215, 0.4636], ["Co", "4e", 0.3058, 0.1118, 0.1798], ["V", "4e", 0.194, 0.0195, 0.8136], ["V", "4e", 0.3612, 0.7418, 0.031], ["O", "4e", 0.0281, 0.0798, 0.2471], ["O", "4e", 0.1484, 0.6224, 0.9943], ["O", "4e", 0.1727, 0.1305, 0.9596], ["O", "4e", 0.2521, 0.1418, 0.6834], ["O", "4e", 0.3235, 0.6258, 0.6515], ["O", "4e", 0.3922, 0.6305, 0.3769], ["O", "4e", 0.4291, 0.1287, 0.3972]], "relaxed_in": "r²SCAN+U (U = 2.3 eV on Co and 1 eV on V)", "starting_structure": "a measured one from the Crystallography Open Database"}, "ground_state": {"method": "r²SCAN+U", "program": "dft", "energy_above_hull_meV_per_atom": 0, "magnetic_order": "antiferromagnetic"}, "notes_on_the_results": {"notes": ["Electrons, whose edge lies at the zone-boundary point k = (0, 0, 0.5): 10.3 mₑ at 3° from c, 22.3 along b and 67 at 3° from the normal to the bc plane, with a harmonic mean of 19.1. Their density-of-states mass, with all bands and valleys, is 16.4 mₑ. At the edge's own wavevector, the next band of its spin lies 0.06 eV higher. Among the states within 0.1 eV of the edge, that vertical distance falls to zero.", "Holes, whose edge lies at the zone-boundary point k = (0, 0, 0.5): 3.50 mₑ along a, 23.9 along b and 110 normal to the ab plane, with a harmonic mean of 8.92. Their density-of-states mass, with all bands and valleys, is 12.4 mₑ. At the edge's own wavevector, the next band of its spin lies 0.10 eV lower. Among the states within 0.1 eV of the edge, that vertical distance falls to zero."], "on_the_method": {"known_error": "We have no test on magnets or on bands as narrow as its electrons' and holes', whose masses depend strongly on the functional and the U, and whose real carriers often hop as small polarons."}}, "run_times": {"this_property": ["r²SCAN+U single point with band energies, 9 runs (44 atoms, 72 k-points, spin-polarised): from 76 s (bands at 2 k-points) to 4.7 min (bands at 160 k-points) on 16 vCPUs (AMD EPYC), summing to 29 min.", "BoltzTraP2, band interpolation and Boltzmann transport (44 atoms, 44 bands, 237 irreducible k-points): 15 s on 4 vCPUs (AMD EPYC).", "Together these used 7.7 vCPU-hours."]}}